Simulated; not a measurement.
{"series": "On GaF₃(01-12) at its fivefold site, one Ga atom takes one Cl after another", "what_changes": "their number", "about": "These values are gathered from the members' own records, and the series may have further members that aren't given here. A pair of members is compared in the methods that have both. The methods disagree on it if two put it in opposite orders, each by more than any stated margin, and it's otherwise too close to tell if one is within that margin. Signs are counted likewise. A percentage is null where the mean size is within the margin. Agreement between methods doesn't show that they're right.", "quantities": [{"quantity": "the energy to take up the last ligand from its acid, in eV", "methods_and_checks": ["A model of a step in thermal atomic layer etching. Materials and reagents are varied systematically, so this pair needn't be a known or workable etch. Each value is the energy of its equation's right side less the left, so a large positive one is a very unfavourable step. What isn't in square brackets is a gas. Each gas is the one written molecule, though some would condense or form dimers, as those of Al and Ga do strongly. Plane-wave PAW DFT, with no zero-point terms. Learned potentials proposed the structures, r²SCAN+rVV10 converged them, and any other method is a single point on those. RPBE has no dispersion term, so can put a state that dispersion binds, as it does a large adsorbed molecule, far too high. This sort missed our check against the temperatures at which chlorosilanes and TiCl₄ begin to etch fluoride powders, which tests only an order. Over 17 cases, the energy of an atom's whole removal from one flat face in r²SCAN+rVV10 put 28 of 38 like pairs (74%) in the measured order, where the mark was 75% and chance gives 50%. Those cases rest on seven slabs, and no other ligand or sort of surface was tested. With two or more ligands on the atom, one search alone can miss a far lower form. "], "members": [{"member": "1", "note": "[surface] + HCl → [Ga with 1 Cl] + HF. By a learned potential, the surface with 1 Cl on its Ga atom and 1 F fewer is metastable by about 0.2 eV.", "r²SCAN+rVV10": -0.05, "HSE06-D3(BJ)": -0.1, "rev-vdW-DF2": -0.07, "RPBE": 0.17, "ωB97M-V": -0.08}, {"member": "2", "note": "[Ga with 1 Cl] + HCl → [Ga with 2 Cl] + HF. By a learned potential, the surface with 2 Cl on its Ga atom and 2 F fewer is metastable by about 0.7 eV.", "r²SCAN+rVV10": 0.25, "HSE06-D3(BJ)": 0.16, "rev-vdW-DF2": 0.21, "RPBE": 0.47, "ωB97M-V": 0.24}, {"member": "3", "note": "[Ga with 2 Cl] + HCl → [Ga with 3 Cl] + HF. With 3 Cl, the Ga atom has moved 3.3 Å from its site, and is already partly removed. By a learned potential, the surface with 3 Cl on its Ga atom and 3 F fewer is metastable by about 1.3 eV.", "r²SCAN+rVV10": 0.74, "HSE06-D3(BJ)": 0.48, "rev-vdW-DF2": 0.43, "RPBE": -0.14, "ωB97M-V": 0.68}], "agreement": {"margin": 0.03, "all methods but RPBE": {"on_each_member's_sign": {"agree": 3, "disagree": 0}, "on_each_pair's_order": {"agree": 3, "disagree": 0}}, "all methods": {"on_each_member's_sign": {"agree": 1, "disagree": 2}, "on_each_pair's_order": {"agree": 1, "disagree": 2}}, "HSE06-D3(BJ) against r²SCAN+rVV10": {"on_each_member's_sign": {"agree": 3, "disagree": 0}, "on_each_pair's_order": {"agree": 3, "disagree": 0}, "mean_difference": -0.133, "mean_absolute_difference_as_percent_of_the_mean_size": 38.5, "mean_absolute_difference_in_changes_between_members_as_percent_of_their_mean_size": 26.6}, "rev-vdW-DF2 against r²SCAN+rVV10": {"on_each_member's_sign": {"agree": 3, "disagree": 0}, "on_each_pair's_order": {"agree": 3, "disagree": 0}, "mean_difference": -0.123, "mean_absolute_difference_as_percent_of_the_mean_size": 35.6, "mean_absolute_difference_in_changes_between_members_as_percent_of_their_mean_size": 36.7}, "ωB97M-V against r²SCAN+rVV10": {"on_each_member's_sign": {"agree": 3, "disagree": 0}, "on_each_pair's_order": {"agree": 3, "disagree": 0}, "mean_difference": -0.0333, "mean_absolute_difference_as_percent_of_the_mean_size": 9.6, "mean_absolute_difference_in_changes_between_members_as_percent_of_their_mean_size": 6.3}, "RPBE against r²SCAN+rVV10": {"on_each_member's_sign": {"agree": 1, "disagree": 2}, "on_each_pair's_order": {"agree": 1, "disagree": 2}, "mean_difference": -0.147, "mean_absolute_difference_as_percent_of_the_mean_size": 126.9, "mean_absolute_difference_in_changes_between_members_as_percent_of_their_mean_size": 139.2}}}, {"quantity": "the energy for the atom to leave with its ligands, in eV", "methods_and_checks": ["A model of a step in thermal atomic layer etching. Materials and reagents are varied systematically, so this pair needn't be a known or workable etch. Each value is the energy of its equation's right side less the left, so a large positive one is a very unfavourable step. What isn't in square brackets is a gas. Each gas is the one written molecule, though some would condense or form dimers, as those of Al and Ga do strongly. Plane-wave PAW DFT, with no zero-point terms. Learned potentials proposed the structures, r²SCAN+rVV10 converged them, and any other method is a single point on those. RPBE has no dispersion term, so can put a state that dispersion binds, as it does a large adsorbed molecule, far too high. This sort missed our check against the temperatures at which chlorosilanes and TiCl₄ begin to etch fluoride powders, which tests only an order. Over 17 cases, the energy of an atom's whole removal from one flat face in r²SCAN+rVV10 put 28 of 38 like pairs (74%) in the measured order, where the mark was 75% and chance gives 50%. Those cases rest on seven slabs, and no other ligand or sort of surface was tested. With two or more ligands on the atom, one search alone can miss a far lower form. "], "members": [{"member": "1", "note": "[Ga with 1 Cl] → [vacancy] + GaF₂Cl. By a learned potential, the surface with 1 Cl on its Ga atom and 1 F fewer is metastable by about 0.2 eV. In r²SCAN+rVV10 the vacancy can heal by 1.1 eV.", "r²SCAN+rVV10": 4.39, "HSE06-D3(BJ)": 3.86, "rev-vdW-DF2": 3.4, "RPBE": 1.72, "ωB97M-V": 4.2}, {"member": "2", "note": "[Ga with 2 Cl] → [vacancy] + GaFCl₂. By a learned potential, the surface with 2 Cl on its Ga atom and 2 F fewer is metastable by about 0.7 eV. In r²SCAN+rVV10 the vacancy can heal by 1.1 eV.", "r²SCAN+rVV10": 3.77, "HSE06-D3(BJ)": 3.25, "rev-vdW-DF2": 2.83, "RPBE": 0.88, "ωB97M-V": 3.57}, {"member": "3", "note": "[Ga with 3 Cl] → [vacancy] + GaCl₃. With 3 Cl, the Ga atom has moved 3.3 Å from its site, and is already partly removed. By a learned potential, the surface with 3 Cl on its Ga atom and 3 F fewer is metastable by about 1.3 eV. In r²SCAN+rVV10 the vacancy can heal by 1.1 eV.", "r²SCAN+rVV10": 2.68, "HSE06-D3(BJ)": 2.34, "rev-vdW-DF2": 2.06, "RPBE": 0.7, "ωB97M-V": 2.53}], "agreement": {"margin": 0.03, "all methods but RPBE": {"on_each_member's_sign": {"agree": 3, "disagree": 0}, "on_each_pair's_order": {"agree": 3, "disagree": 0}}, "all methods": {"on_each_member's_sign": {"agree": 3, "disagree": 0}, "on_each_pair's_order": {"agree": 3, "disagree": 0}}, "HSE06-D3(BJ) against r²SCAN+rVV10": {"on_each_member's_sign": {"agree": 3, "disagree": 0}, "on_each_pair's_order": {"agree": 3, "disagree": 0}, "mean_difference": -0.463, "mean_absolute_difference_as_percent_of_the_mean_size": 12.8, "mean_absolute_difference_in_changes_between_members_as_percent_of_their_mean_size": 11.1}, "rev-vdW-DF2 against r²SCAN+rVV10": {"on_each_member's_sign": {"agree": 3, "disagree": 0}, "on_each_pair's_order": {"agree": 3, "disagree": 0}, "mean_difference": -0.85, "mean_absolute_difference_as_percent_of_the_mean_size": 23.5, "mean_absolute_difference_in_changes_between_members_as_percent_of_their_mean_size": 21.6}, "ωB97M-V against r²SCAN+rVV10": {"on_each_member's_sign": {"agree": 3, "disagree": 0}, "on_each_pair's_order": {"agree": 3, "disagree": 0}, "mean_difference": -0.18, "mean_absolute_difference_as_percent_of_the_mean_size": 5.0, "mean_absolute_difference_in_changes_between_members_as_percent_of_their_mean_size": 2.9}, "RPBE against r²SCAN+rVV10": {"on_each_member's_sign": {"agree": 3, "disagree": 0}, "on_each_pair's_order": {"agree": 3, "disagree": 0}, "mean_difference": -2.51, "mean_absolute_difference_as_percent_of_the_mean_size": 69.6, "mean_absolute_difference_in_changes_between_members_as_percent_of_their_mean_size": 53.2}}}, {"quantity": "the energy of the whole removal from this site, in eV", "methods_and_checks": ["A model of a step in thermal atomic layer etching. Materials and reagents are varied systematically, so this pair needn't be a known or workable etch. Each value is the energy of its equation's right side less the left, so a large positive one is a very unfavourable step. What isn't in square brackets is a gas. Each gas is the one written molecule, though some would condense or form dimers, as those of Al and Ga do strongly. Plane-wave PAW DFT, with no zero-point terms. Learned potentials proposed the structures, r²SCAN+rVV10 converged them, and any other method is a single point on those. RPBE has no dispersion term, so can put a state that dispersion binds, as it does a large adsorbed molecule, far too high. This sort missed our check against the temperatures at which chlorosilanes and TiCl₄ begin to etch fluoride powders, which tests only an order. Over 17 cases, the energy of an atom's whole removal from one flat face in r²SCAN+rVV10 put 28 of 38 like pairs (74%) in the measured order, where the mark was 75% and chance gives 50%. Those cases rest on seven slabs, and no other ligand or sort of surface was tested. With two or more ligands on the atom, one search alone can miss a far lower form. "], "members": [{"member": "1", "note": "[surface] + HCl → [vacancy] + GaF₂Cl + HF. In r²SCAN+rVV10 the vacancy can heal by 1.1 eV.", "r²SCAN+rVV10": 4.34, "HSE06-D3(BJ)": 3.76, "rev-vdW-DF2": 3.33, "RPBE": 1.89, "ωB97M-V": 4.12}, {"member": "2", "note": "[surface] + 2 HCl → [vacancy] + GaFCl₂ + 2 HF. In r²SCAN+rVV10 the vacancy can heal by 1.1 eV.", "r²SCAN+rVV10": 3.96, "HSE06-D3(BJ)": 3.31, "rev-vdW-DF2": 2.96, "RPBE": 1.53, "ωB97M-V": 3.73}, {"member": "3", "note": "[surface] + 3 HCl → [vacancy] + GaCl₃ + 3 HF. In r²SCAN+rVV10 the vacancy can heal by 1.1 eV.", "r²SCAN+rVV10": 3.61, "HSE06-D3(BJ)": 2.89, "rev-vdW-DF2": 2.62, "RPBE": 1.2, "ωB97M-V": 3.36}], "agreement": {"margin": 0.03, "all methods but RPBE": {"on_each_member's_sign": {"agree": 3, "disagree": 0}, "on_each_pair's_order": {"agree": 3, "disagree": 0}}, "all methods": {"on_each_member's_sign": {"agree": 3, "disagree": 0}, "on_each_pair's_order": {"agree": 3, "disagree": 0}}, "HSE06-D3(BJ) against r²SCAN+rVV10": {"on_each_member's_sign": {"agree": 3, "disagree": 0}, "on_each_pair's_order": {"agree": 3, "disagree": 0}, "mean_difference": -0.65, "mean_absolute_difference_as_percent_of_the_mean_size": 16.4, "mean_absolute_difference_in_changes_between_members_as_percent_of_their_mean_size": 19.2}, "rev-vdW-DF2 against r²SCAN+rVV10": {"on_each_member's_sign": {"agree": 3, "disagree": 0}, "on_each_pair's_order": {"agree": 3, "disagree": 0}, "mean_difference": -1.0, "mean_absolute_difference_as_percent_of_the_mean_size": 25.2, "mean_absolute_difference_in_changes_between_members_as_percent_of_their_mean_size": 2.7}, "ωB97M-V against r²SCAN+rVV10": {"on_each_member's_sign": {"agree": 3, "disagree": 0}, "on_each_pair's_order": {"agree": 3, "disagree": 0}, "mean_difference": -0.233, "mean_absolute_difference_as_percent_of_the_mean_size": 5.9, "mean_absolute_difference_in_changes_between_members_as_percent_of_their_mean_size": 4.1}, "RPBE against r²SCAN+rVV10": {"on_each_member's_sign": {"agree": 3, "disagree": 0}, "on_each_pair's_order": {"agree": 3, "disagree": 0}, "mean_difference": -2.43, "mean_absolute_difference_as_percent_of_the_mean_size": 61.2, "mean_absolute_difference_in_changes_between_members_as_percent_of_their_mean_size": 5.5}}}, {"quantity": "the energy of the whole removal from the bulk crystal, in eV", "methods_and_checks": ["A model of a step in thermal atomic layer etching. Materials and reagents are varied systematically, so this pair needn't be a known or workable etch. Each value is the energy of its equation's right side less the left, so a large positive one is a very unfavourable step. What isn't in square brackets is a gas. Each gas is the one written molecule, though some would condense or form dimers, as those of Al and Ga do strongly. Plane-wave PAW DFT, with no zero-point terms. Learned potentials proposed the structures, r²SCAN+rVV10 converged them, and any other method is a single point on those. RPBE has no dispersion term, so can put a state that dispersion binds, as it does a large adsorbed molecule, far too high. This sort missed our check against the temperatures at which chlorosilanes and TiCl₄ begin to etch fluoride powders, which tests only an order. Over 17 cases, the energy of an atom's whole removal from one flat face in r²SCAN+rVV10 put 28 of 38 like pairs (74%) in the measured order, where the mark was 75% and chance gives 50%. Those cases rest on seven slabs, and no other ligand or sort of surface was tested. With two or more ligands on the atom, one search alone can miss a far lower form. "], "members": [{"member": "1", "note": "[Ga's share of the crystal] + HCl → GaF₂Cl + HF.", "r²SCAN+rVV10": 2.51, "HSE06-D3(BJ)": 2.06, "rev-vdW-DF2": 1.81, "RPBE": 0.74, "ωB97M-V": 2.32}, {"member": "2", "note": "[Ga's share of the crystal] + 2 HCl → GaFCl₂ + 2 HF.", "r²SCAN+rVV10": 2.13, "HSE06-D3(BJ)": 1.61, "rev-vdW-DF2": 1.45, "RPBE": 0.38, "ωB97M-V": 1.93}, {"member": "3", "note": "[Ga's share of the crystal] + 3 HCl → GaCl₃ + 3 HF.", "r²SCAN+rVV10": 1.78, "HSE06-D3(BJ)": 1.19, "rev-vdW-DF2": 1.1, "RPBE": 0.06, "ωB97M-V": 1.57}], "agreement": {"margin": 0.03, "all methods but RPBE": {"on_each_member's_sign": {"agree": 3, "disagree": 0}, "on_each_pair's_order": {"agree": 3, "disagree": 0}}, "all methods": {"on_each_member's_sign": {"agree": 3, "disagree": 0}, "on_each_pair's_order": {"agree": 3, "disagree": 0}}, "HSE06-D3(BJ) against r²SCAN+rVV10": {"on_each_member's_sign": {"agree": 3, "disagree": 0}, "on_each_pair's_order": {"agree": 3, "disagree": 0}, "mean_difference": -0.52, "mean_absolute_difference_as_percent_of_the_mean_size": 24.3, "mean_absolute_difference_in_changes_between_members_as_percent_of_their_mean_size": 19.2}, "rev-vdW-DF2 against r²SCAN+rVV10": {"on_each_member's_sign": {"agree": 3, "disagree": 0}, "on_each_pair's_order": {"agree": 3, "disagree": 0}, "mean_difference": -0.687, "mean_absolute_difference_as_percent_of_the_mean_size": 32.1, "mean_absolute_difference_in_changes_between_members_as_percent_of_their_mean_size": 2.7}, "ωB97M-V against r²SCAN+rVV10": {"on_each_member's_sign": {"agree": 3, "disagree": 0}, "on_each_pair's_order": {"agree": 3, "disagree": 0}, "mean_difference": -0.2, "mean_absolute_difference_as_percent_of_the_mean_size": 9.3, "mean_absolute_difference_in_changes_between_members_as_percent_of_their_mean_size": 2.7}, "RPBE against r²SCAN+rVV10": {"on_each_member's_sign": {"agree": 3, "disagree": 0}, "on_each_pair's_order": {"agree": 3, "disagree": 0}, "mean_difference": -1.75, "mean_absolute_difference_as_percent_of_the_mean_size": 81.6, "mean_absolute_difference_in_changes_between_members_as_percent_of_their_mean_size": 6.8}}}, {"quantity": "the energy to take up the last ligand from another reagent, in eV", "methods_and_checks": ["A model of a step in thermal atomic layer etching. Materials and reagents are varied systematically, so this pair needn't be a known or workable etch. Each value is the energy of its equation's right side less the left, so a large positive one is a very unfavourable step. What isn't in square brackets is a gas. Each gas is the one written molecule, though some would condense or form dimers, as those of Al and Ga do strongly. Plane-wave PAW DFT, with no zero-point terms. Learned potentials proposed the structures, r²SCAN+rVV10 converged them, and any other method is a single point on those. RPBE has no dispersion term, so can put a state that dispersion binds, as it does a large adsorbed molecule, far too high. This sort missed our check against the temperatures at which chlorosilanes and TiCl₄ begin to etch fluoride powders, which tests only an order. Over 17 cases, the energy of an atom's whole removal from one flat face in r²SCAN+rVV10 put 28 of 38 like pairs (74%) in the measured order, where the mark was 75% and chance gives 50%. Those cases rest on seven slabs, and no other ligand or sort of surface was tested. With two or more ligands on the atom, one search alone can miss a far lower form. "], "members": [{"member": "1", "note": "[surface] + SiCl₄ → [Ga with 1 Cl] + SiFCl₃. By a learned potential, the surface with 1 Cl on its Ga atom and 1 F fewer is metastable by about 0.2 eV.", "r²SCAN+rVV10": -0.59, "HSE06-D3(BJ)": -0.53, "rev-vdW-DF2": -0.55, "RPBE": -0.29, "ωB97M-V": -0.6}, {"member": "2", "note": "[Ga with 1 Cl] + SiCl₄ → [Ga with 2 Cl] + SiFCl₃. By a learned potential, the surface with 2 Cl on its Ga atom and 2 F fewer is metastable by about 0.7 eV.", "r²SCAN+rVV10": -0.3, "HSE06-D3(BJ)": -0.27, "rev-vdW-DF2": -0.27, "RPBE": 0.01, "ωB97M-V": -0.28}, {"member": "3", "note": "[Ga with 2 Cl] + SiCl₄ → [Ga with 3 Cl] + SiFCl₃. With 3 Cl, the Ga atom has moved 3.3 Å from its site, and is already partly removed. By a learned potential, the surface with 3 Cl on its Ga atom and 3 F fewer is metastable by about 1.3 eV.", "r²SCAN+rVV10": 0.2, "HSE06-D3(BJ)": 0.05, "rev-vdW-DF2": -0.05, "RPBE": -0.61, "ωB97M-V": 0.15}], "agreement": {"margin": 0.03, "all methods but RPBE": {"on_each_member's_sign": {"agree": 2, "disagree": 1}, "on_each_pair's_order": {"agree": 3, "disagree": 0}}, "all methods": {"on_each_member's_sign": {"agree": 1, "disagree": 1, "too_close_to_tell": 1}, "on_each_pair's_order": {"agree": 1, "disagree": 2}}, "HSE06-D3(BJ) against r²SCAN+rVV10": {"on_each_member's_sign": {"agree": 3, "disagree": 0}, "on_each_pair's_order": {"agree": 3, "disagree": 0}, "mean_difference": -0.02, "mean_absolute_difference_as_percent_of_the_mean_size": 22.0, "mean_absolute_difference_in_changes_between_members_as_percent_of_their_mean_size": 26.6}, "rev-vdW-DF2 against r²SCAN+rVV10": {"on_each_member's_sign": {"agree": 2, "disagree": 1}, "on_each_pair's_order": {"agree": 3, "disagree": 0}, "mean_difference": -0.06, "mean_absolute_difference_as_percent_of_the_mean_size": 29.4, "mean_absolute_difference_in_changes_between_members_as_percent_of_their_mean_size": 36.7}, "ωB97M-V against r²SCAN+rVV10": {"on_each_member's_sign": {"agree": 3, "disagree": 0}, "on_each_pair's_order": {"agree": 3, "disagree": 0}, "mean_difference": -0.0133, "mean_absolute_difference_as_percent_of_the_mean_size": 7.3, "mean_absolute_difference_in_changes_between_members_as_percent_of_their_mean_size": 8.9}, "RPBE against r²SCAN+rVV10": {"on_each_member's_sign": {"agree": 1, "disagree": 1, "too_close_to_tell": 1}, "on_each_pair's_order": {"agree": 1, "disagree": 2}, "mean_difference": -0.0667, "mean_absolute_difference_as_percent_of_the_mean_size": 130.3, "mean_absolute_difference_in_changes_between_members_as_percent_of_their_mean_size": 141.8}}}, {"quantity": "the energy of the whole removal from this site by that reagent, in eV", "methods_and_checks": ["A model of a step in thermal atomic layer etching. Materials and reagents are varied systematically, so this pair needn't be a known or workable etch. Each value is the energy of its equation's right side less the left, so a large positive one is a very unfavourable step. What isn't in square brackets is a gas. Each gas is the one written molecule, though some would condense or form dimers, as those of Al and Ga do strongly. Plane-wave PAW DFT, with no zero-point terms. Learned potentials proposed the structures, r²SCAN+rVV10 converged them, and any other method is a single point on those. RPBE has no dispersion term, so can put a state that dispersion binds, as it does a large adsorbed molecule, far too high. This sort missed our check against the temperatures at which chlorosilanes and TiCl₄ begin to etch fluoride powders, which tests only an order. Over 17 cases, the energy of an atom's whole removal from one flat face in r²SCAN+rVV10 put 28 of 38 like pairs (74%) in the measured order, where the mark was 75% and chance gives 50%. Those cases rest on seven slabs, and no other ligand or sort of surface was tested. With two or more ligands on the atom, one search alone can miss a far lower form. "], "members": [{"member": "1", "note": "[surface] + SiCl₄ → [vacancy] + GaF₂Cl + SiFCl₃. In r²SCAN+rVV10 the vacancy can heal by 1.1 eV.", "r²SCAN+rVV10": 3.8, "HSE06-D3(BJ)": 3.32, "rev-vdW-DF2": 2.85, "RPBE": 1.42, "ωB97M-V": 3.6}, {"member": "2", "note": "[surface] + 2 SiCl₄ → [vacancy] + GaFCl₂ + 2 SiFCl₃. In r²SCAN+rVV10 the vacancy can heal by 1.1 eV.", "r²SCAN+rVV10": 2.87, "HSE06-D3(BJ)": 2.44, "rev-vdW-DF2": 2.0, "RPBE": 0.6, "ωB97M-V": 2.68}, {"member": "3", "note": "[surface] + 3 SiCl₄ → [vacancy] + GaCl₃ + 3 SiFCl₃. In r²SCAN+rVV10 the vacancy can heal by 1.1 eV.", "r²SCAN+rVV10": 1.98, "HSE06-D3(BJ)": 1.58, "rev-vdW-DF2": 1.18, "RPBE": -0.19, "ωB97M-V": 1.8}], "agreement": {"margin": 0.03, "all methods but RPBE": {"on_each_member's_sign": {"agree": 3, "disagree": 0}, "on_each_pair's_order": {"agree": 3, "disagree": 0}}, "all methods": {"on_each_member's_sign": {"agree": 2, "disagree": 1}, "on_each_pair's_order": {"agree": 3, "disagree": 0}}, "HSE06-D3(BJ) against r²SCAN+rVV10": {"on_each_member's_sign": {"agree": 3, "disagree": 0}, "on_each_pair's_order": {"agree": 3, "disagree": 0}, "mean_difference": -0.437, "mean_absolute_difference_as_percent_of_the_mean_size": 15.1, "mean_absolute_difference_in_changes_between_members_as_percent_of_their_mean_size": 4.4}, "rev-vdW-DF2 against r²SCAN+rVV10": {"on_each_member's_sign": {"agree": 3, "disagree": 0}, "on_each_pair's_order": {"agree": 3, "disagree": 0}, "mean_difference": -0.873, "mean_absolute_difference_as_percent_of_the_mean_size": 30.3, "mean_absolute_difference_in_changes_between_members_as_percent_of_their_mean_size": 8.2}, "ωB97M-V against r²SCAN+rVV10": {"on_each_member's_sign": {"agree": 3, "disagree": 0}, "on_each_pair's_order": {"agree": 3, "disagree": 0}, "mean_difference": -0.19, "mean_absolute_difference_as_percent_of_the_mean_size": 6.6, "mean_absolute_difference_in_changes_between_members_as_percent_of_their_mean_size": 1.1}, "RPBE against r²SCAN+rVV10": {"on_each_member's_sign": {"agree": 2, "disagree": 1}, "on_each_pair's_order": {"agree": 3, "disagree": 0}, "mean_difference": -2.27, "mean_absolute_difference_as_percent_of_the_mean_size": 78.8, "mean_absolute_difference_in_changes_between_members_as_percent_of_their_mean_size": 11.5}}}]}